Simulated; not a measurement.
{"formula": "AcScF6", "space_group": "R-3", "property": "point defect", "of": {"defect": "interstitial Ac"}, "method": {"name": "r²SCAN supercell at one k-point, searched from several starting structures in PBEsol, corrected for its size, and set against HSE06's band edges", "program": "VASP 6.6.1, with our DFT code for the band edges and the permittivity, and pydefect 0.10.1 for the correction", "known_error": "This sort of defect wasn't checked systematically, but donors' levels deeper than 0.1 eV were 0.4 eV from measured ones on average, and anion vacancies' 0.6 eV; formation energies were 0.5 eV off for Schottky and Frenkel pairs, nearly all in halides, and a like calculation of neutral oxygen vacancies was 0.8 eV off."}, "notes": ["Charges from +3 to +1 were calculated, in a supercell of 48 atoms whose images lie 10.6 Å apart. There, at one mean-value k-point, away from Γ, VASP relaxed four defect structures with PBEsol, and then, with r²SCAN, the best at each charge that the defect held. A relaxation stops, often at its first step in the second functional, once it is predicted to gain under 4 meV more in the first or 8 meV in the second, and that gain is counted. One that runs out of steps may have up to 50 meV left. The size correction (after Kumagai and Oba) uses a static permittivity of 6.7 to 7.2 by axis.", "The band edges are HSE06's, by our DFT code, 9.0 eV apart. Aligned by the mean electrostatic potential, HSE06's valence-band top lies 1.04 eV below r²SCAN's, and its conduction-band bottom 0.19 eV above r²SCAN's, whose gap is 7.80 eV with the supercell's settings. These values leave out spin–orbit coupling, which narrows the ground state's gap by 0.09 eV. Unless it is said below, a deep level stays put while those edges move, so its depth changes by that edge's shift.", "Only its likeliest places were calculated, so a lower one may have been missed.", "The remaining notes are on the crystal's structure and ground state.", "The gap of a halide in r²SCAN is typically 25 to 35% too narrow, by our tests."], "caution": "Some of these results are doubtful; see the notes after them.", "values": {"stable_charges": null, "transition_levels": null, "formation_energy_with_fermi_level_at_valence_band_top_eV": null, "formation_energy_with_fermi_level_in_mid_gap_eV": null}, "structure": {"cell": {"a": 6.074, "c": 15.434}, "sites": [["Sc", "3a", 0, 0, 0], ["Ac", "3b", 0, 0, 0.5], ["F", "18f", 0.0327, 0.4415, 0.7424]], "relaxed_in": "r²SCAN", "starting_structure": "a calculated one from the Alexandria database"}, "ground_state": {"method": "r²SCAN", "program": "our DFT code", "energy_above_hull_meV_per_atom": 115, "magnetic_order": "none"}, "notes_on_the_results": {"notes": ["The defect's levels aren't settled, since at a charge of +3 and +1 the whole cell rearranged. Started from the same rearrangement, the perfect supercell gains nothing that matters in PBEsol, so the rearrangement is the defect's own, and reaches too far for this cell.", "These further numbers aren't settled. States at a charge of +3 and +1 aren't counted, since the whole cell rearranged. If they are counted, then by r²SCAN's own states, at +3 and +1, (+3/+1) lies 1.35 eV below the conduction-band bottom. The formation energy in mid-gap is then −7.28 eV, under the conditions of growth that favour the defect most."]}, "run_times": {"this_property": ["Our DFT code, r²SCAN single point (8 atoms, 4×4×4 k-mesh): 4 s on 4 vCPUs (AMD EPYC).", "Our DFT code, HSE06 single point with band energies (8 atoms, 3×3×3 k-mesh, bands at 4 k-points): 77 s on 16 vCPUs (Intel Xeon).", "Our DFT code, r²SCAN single point with band energies (8 atoms, 5×5×5 k-mesh, bands at 4 k-points): 10 s on 4 vCPUs (AMD EPYC).", "Our DFT code, r²SCAN DFPT Γ-point phonons, permittivity and Born charges with their ground state (8 atoms, 4×4×4 k-mesh): 92 s on 16 vCPUs (Intel Xeon).", "pydefect, finite-size charge corrections, 5 runs: 2 to 3 s each on 4 vCPUs, summing to 11 s.", "Its runs, timed or not, include those on the perfect crystal, and any on an element, but not those behind its hull of competing phases."]}}